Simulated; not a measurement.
{"series": "HfO2 with 2n Al on cation sites and n anion vacancies, in a cell of 32 formula units, as a (001) film at +2% strain", "what_changes": "the number n", "about": "These values are gathered from the members' own records, and the series may have further members that aren't given here. A pair of members is compared in the methods that have both. The methods disagree on it if two put it in opposite orders, each by more than any stated margin, and it's otherwise too close to tell if one is within that margin. Signs are counted likewise. A percentage is null where the mean size is within the margin. Agreement between methods doesn't show that they're right.", "quantities": [{"quantity": "the monoclinic (P2₁/c) phase's energy over that of the polar phase in the film's named orientation, in meV per formula unit", "methods_and_checks": ["DFT, from structures that the learned potential PET-MAD proposed. Each semilocal functional has its own relaxations, and any other method is a single point on those of r²SCAN+rVV10. A film is a bulk cell, strained from its own composition's stress-free polar phase. This phase takes its lowest orientation on that plane in r²SCAN+rVV10, while the polar one that it's set against isn't turned. The other methods mostly keep that orientation, which needn't be their lowest. The nearest checks against measurements follow, for r²SCAN+rVV10. The tetragonal phase's energy over the monoclinic's at 0 K, against the heats of that change in hot HfO2 and ZrO2: 28% too high on 2 values (mark 30%); the change is 98% off. This missed our marks. Whether the dopants with which one lab found a high remanent polarisation (Y, La, Sr, Ba, Nd, Sm and Er) favour polar over monoclinic HfO2, at 6.25%, more than those with a low one (Al, Ga, In, Mg, Co and Ni): 42 of 42 pairs go the right way. This met our marks. The order within either group wasn't tested. Which way HfO2's phases move with more Y, Sr, Ba, Mg or Ce, against experiment: 5 of 6 go the right way. This met our marks. The wrong one is Mg's."], "members": [{"member": "n = 0 (Hf32O64)", "r²SCAN+rVV10": -77.5, "r²SCAN": -95.2, "PBEsol": -92.9, "LDA": -82.9, "HSE06": -94.9, "RPA@r²SCAN": -79.7}, {"member": "n = 1 (Hf30Al2O63)", "note": "The polar phase isn't kept in r²SCAN.", "r²SCAN+rVV10": -72.2, "PBEsol": -86.1, "LDA": -77.0, "HSE06": -88.4}, {"member": "n = 2 (Hf28Al4O62)", "note": "The polar phase isn't kept in r²SCAN. Its own record lists a doubt. Of two searches for the stress-free polar phase, before any neutral vacancy was added, the less distorted cell was kept, which lay 17% of the way to another phase or variant. The other, at 26%, was 27 meV per formula unit lower in r²SCAN+rVV10.", "PBEsol": -80.8, "LDA": -78.1, "HSE06": -77.9}]}, {"quantity": "the tetragonal (P4₂/nmc) phase's energy over that of the polar phase in the film's named orientation, in meV per formula unit", "methods_and_checks": ["DFT, from structures that the learned potential PET-MAD proposed. Each semilocal functional has its own relaxations, and any other method is a single point on those of r²SCAN+rVV10. A film is a bulk cell, strained from its own composition's stress-free polar phase. This phase takes its lowest orientation on that plane in r²SCAN+rVV10, while the polar one that it's set against isn't turned. The other methods mostly keep that orientation, which needn't be their lowest. The nearest checks against measurements follow, for r²SCAN+rVV10. The tetragonal phase's energy over the monoclinic's at 0 K, against the heats of that change in hot HfO2 and ZrO2: 28% too high on 2 values (mark 30%); the change is 98% off. This missed our marks. Whether the dopants with which one lab found a high remanent polarisation (Y, La, Sr, Ba, Nd, Sm and Er) favour polar over monoclinic HfO2, at 6.25%, more than those with a low one (Al, Ga, In, Mg, Co and Ni): 42 of 42 pairs go the right way. This met our marks. The order within either group wasn't tested. Which way HfO2's phases move with more Y, Sr, Ba, Mg or Ce, against experiment: 5 of 6 go the right way. This met our marks. The wrong one is Mg's."], "members": [{"member": "n = 0 (Hf32O64)", "note": "No value, as the tetragonal phase distorted past our own limits for counting it as that phase."}, {"member": "n = 1 (Hf30Al2O63)", "note": "The polar phase isn't kept in r²SCAN. Its own record lists a doubt. The cell that is listed as tetragonal is so only on average. It has distorted with the cell's own period, and only 46% of the Hf and Zr that could have eight bonds keep them. An undistorted tetragonal phase would lie higher.", "r²SCAN+rVV10": 21.6, "PBEsol": 21.9, "LDA": 22.0, "HSE06": 18.9}, {"member": "n = 2 (Hf28Al4O62)", "note": "The polar phase isn't kept in r²SCAN. Its own record lists a doubt. Of two searches for the stress-free polar phase, before any neutral vacancy was added, the less distorted cell was kept, which lay 17% of the way to another phase or variant. The other, at 26%, was 27 meV per formula unit lower in r²SCAN+rVV10. The cell that is listed as tetragonal is so only on average. It has distorted with the cell's own period, and only 29% of the Hf and Zr that could have eight bonds keep them. An undistorted tetragonal phase would lie higher.", "PBEsol": -53.2, "LDA": -56.5, "HSE06": -60.2}]}, {"quantity": "the best-oriented polar phase's energy over that of the polar phase in the film's named orientation, in meV per formula unit", "methods_and_checks": ["DFT, from structures that the learned potential PET-MAD proposed. Each semilocal functional has its own relaxations, and any other method is a single point on those of r²SCAN+rVV10. A film is a bulk cell, strained from its own composition's stress-free polar phase. This phase takes its lowest orientation on that plane in r²SCAN+rVV10, while the polar one that it's set against isn't turned. The other methods mostly keep that orientation, which needn't be their lowest. The nearest checks against measurements follow, for r²SCAN+rVV10. The tetragonal phase's energy over the monoclinic's at 0 K, against the heats of that change in hot HfO2 and ZrO2: 28% too high on 2 values (mark 30%); the change is 98% off. This missed our marks. Whether the dopants with which one lab found a high remanent polarisation (Y, La, Sr, Ba, Nd, Sm and Er) favour polar over monoclinic HfO2, at 6.25%, more than those with a low one (Al, Ga, In, Mg, Co and Ni): 42 of 42 pairs go the right way. This met our marks. The order within either group wasn't tested. Which way HfO2's phases move with more Y, Sr, Ba, Mg or Ce, against experiment: 5 of 6 go the right way. This met our marks. The wrong one is Mg's."], "members": [{"member": "n = 0 (Hf32O64)", "r²SCAN+rVV10": -13.2, "r²SCAN": -13.3, "PBEsol": -11.8, "LDA": -11.4, "HSE06": -10.2, "RPA@r²SCAN": -13.4}, {"member": "n = 1 (Hf30Al2O63)", "note": "The polar phase isn't kept in r²SCAN.", "r²SCAN+rVV10": -13.6, "PBEsol": -12.5, "LDA": -12.6, "HSE06": -10.5}, {"member": "n = 2 (Hf28Al4O62)", "note": "The polar phase isn't kept in r²SCAN. Its own record lists a doubt. Of two searches for the stress-free polar phase, before any neutral vacancy was added, the less distorted cell was kept, which lay 17% of the way to another phase or variant. The other, at 26%, was 27 meV per formula unit lower in r²SCAN+rVV10. The cell that is listed as the best-oriented polar phase is strongly distorted, and lies 25% of the way to the monoclinic phase.", "PBEsol": -17.5, "LDA": -15.1, "HSE06": -17.1}]}, {"quantity": "the polar phase's gap, in eV", "methods_and_checks": ["DFT, from structures that the learned potential PET-MAD proposed. Each semilocal functional has its own relaxations, and any other method is a single point on those of r²SCAN+rVV10. A film is a bulk cell, strained from its own composition's stress-free polar phase. The gap counts a defect's level. The nearest checks against measurements follow. The HSE06 gap, against a film of Hf0.5Zr0.5O2: 6% too high on 1 value (mark 10%). This met our marks."], "members": [{"member": "n = 0 (Hf32O64)", "r²SCAN+rVV10": 4.97, "r²SCAN": 5.01, "PBEsol": 4.39, "LDA": 4.36, "HSE06": 6.14, "G₀W₀@r²SCAN": 6.44}, {"member": "n = 1 (Hf30Al2O63)", "note": "The polar phase isn't kept in r²SCAN.", "r²SCAN+rVV10": 4.15, "PBEsol": 3.69, "LDA": 3.67, "HSE06": 5.29}, {"member": "n = 2 (Hf28Al4O62)", "note": "The polar phase isn't kept in r²SCAN. Its own record lists a doubt. Of two searches for the stress-free polar phase, before any neutral vacancy was added, the less distorted cell was kept, which lay 17% of the way to another phase or variant. The other, at 26%, was 27 meV per formula unit lower in r²SCAN+rVV10.", "r²SCAN+rVV10": 4.31, "PBEsol": 3.85, "LDA": 3.82, "HSE06": 5.46}], "agreement": {"margin": 0.03, "all methods": {"on_each_member's_sign": {"agree": 3, "disagree": 0}, "on_each_pair's_order": {"agree": 3, "disagree": 0}}, "PBEsol against r²SCAN+rVV10": {"on_each_member's_sign": {"agree": 3, "disagree": 0}, "on_each_pair's_order": {"agree": 3, "disagree": 0}, "mean_difference": -0.5, "mean_absolute_difference_as_percent_of_the_mean_size": 11.2, "mean_absolute_difference_in_changes_between_members_as_percent_of_their_mean_size": 14.6}, "LDA against r²SCAN+rVV10": {"on_each_member's_sign": {"agree": 3, "disagree": 0}, "on_each_pair's_order": {"agree": 3, "disagree": 0}, "mean_difference": -0.527, "mean_absolute_difference_as_percent_of_the_mean_size": 11.8, "mean_absolute_difference_in_changes_between_members_as_percent_of_their_mean_size": 15.9}, "HSE06 against r²SCAN+rVV10": {"on_each_member's_sign": {"agree": 3, "disagree": 0}, "on_each_pair's_order": {"agree": 3, "disagree": 0}, "mean_difference": 1.15, "mean_absolute_difference_as_percent_of_the_mean_size": 25.8, "mean_absolute_difference_in_changes_between_members_as_percent_of_their_mean_size": 3.7}}}, {"quantity": "the barrier to uniform reversal by the tetragonal structure, in meV per formula unit", "methods_and_checks": ["DFT, from structures that the learned potential PET-MAD proposed. Each semilocal functional has its own relaxations, and any other method is a single point on those of r²SCAN+rVV10. A film is a bulk cell, strained from its own composition's stress-free polar phase. A barrier is its top over the starting state, so it leaves out the larger climb from any lower structure on the way. Barriers have no measured values. The nearest checks against measurements follow, for r²SCAN+rVV10. The steepest slope of a uniform reversal's energy against its polarisation, on the route where it's least, against the coercive fields along c of (111) HfO2 films with Ce, Y or Zr: 7.7 times as large on 5 values (mark 50%). This missed our marks. Films switch by nuclei and moving walls."], "members": [{"member": "n = 0 (Hf32O64)", "r²SCAN+rVV10": 84.6, "r²SCAN": 82.1, "PBEsol": 81.0, "LDA": 84.7, "HSE06": 83.1, "RPA@r²SCAN": 90.3}, {"member": "n = 1 (Hf30Al2O63)", "note": "The polar phase isn't kept in r²SCAN. Its own record lists a doubt. In r²SCAN+rVV10 the band by the tetragonal structure passes through a structure 45 meV per formula unit below both polar states. The barrier that is given counts from the start, and the climb out of that structure is larger. The structure found as the top of the route by the tetragonal structure lies no higher than an end of its path in HSE06 (28.8 meV per formula unit), so it's no top there, and isn't given as a barrier.", "r²SCAN+rVV10": 34.7, "PBEsol": 30.6, "LDA": 40.4}, {"member": "n = 2 (Hf28Al4O62)", "note": "No value, as the reversed state relaxed to a structure nearer to the monoclinic phase."}], "agreement": {"margin": 2.0, "all methods": {"on_each_member's_sign": {"agree": 2, "disagree": 0}, "on_each_pair's_order": {"agree": 1, "disagree": 0}}, "PBEsol against r²SCAN+rVV10": {"on_each_member's_sign": {"agree": 2, "disagree": 0}, "on_each_pair's_order": {"agree": 1, "disagree": 0}, "mean_difference": -3.85, "mean_absolute_difference_as_percent_of_the_mean_size": 6.5, "mean_absolute_difference_in_changes_between_members_as_percent_of_their_mean_size": 1.0}, "LDA against r²SCAN+rVV10": {"on_each_member's_sign": {"agree": 2, "disagree": 0}, "on_each_pair's_order": {"agree": 1, "disagree": 0}, "mean_difference": 2.9, "mean_absolute_difference_as_percent_of_the_mean_size": 4.9, "mean_absolute_difference_in_changes_between_members_as_percent_of_their_mean_size": 11.2}}}, {"quantity": "the barrier to uniform reversal across the cation planes, in meV per formula unit", "methods_and_checks": ["DFT, from structures that the learned potential PET-MAD proposed. Each semilocal functional has its own relaxations, and any other method is a single point on those of r²SCAN+rVV10. A film is a bulk cell, strained from its own composition's stress-free polar phase. A barrier is its top over the starting state, so it leaves out the larger climb from any lower structure on the way. Barriers have no measured values. The nearest checks against measurements follow, for r²SCAN+rVV10. The steepest slope of a uniform reversal's energy against its polarisation, on the route where it's least, against the coercive fields along c of (111) HfO2 films with Ce, Y or Zr: 7.7 times as large on 5 values (mark 50%). This missed our marks. Films switch by nuclei and moving walls."], "members": [{"member": "n = 0 (Hf32O64)", "r²SCAN+rVV10": 169.7, "r²SCAN": 190.6, "PBEsol": 171.2, "LDA": 158.1, "HSE06": 208.5, "RPA@r²SCAN": 174.3}, {"member": "n = 1 (Hf30Al2O63)", "note": "The polar phase isn't kept in r²SCAN.", "r²SCAN+rVV10": 180.2, "PBEsol": 175.8, "LDA": 161.5, "HSE06": 213.5}, {"member": "n = 2 (Hf28Al4O62)", "note": "No value, as the reversed state relaxed to a structure nearer to the monoclinic phase."}], "agreement": {"margin": 2.0, "all methods": {"on_each_member's_sign": {"agree": 2, "disagree": 0}, "on_each_pair's_order": {"agree": 1, "disagree": 0}}, "PBEsol against r²SCAN+rVV10": {"on_each_member's_sign": {"agree": 2, "disagree": 0}, "on_each_pair's_order": {"agree": 1, "disagree": 0}, "mean_difference": -1.45, "mean_absolute_difference_as_percent_of_the_mean_size": 1.7, "mean_absolute_difference_in_changes_between_members_as_percent_of_their_mean_size": 56.2}, "LDA against r²SCAN+rVV10": {"on_each_member's_sign": {"agree": 2, "disagree": 0}, "on_each_pair's_order": {"agree": 1, "disagree": 0}, "mean_difference": -15.1, "mean_absolute_difference_as_percent_of_the_mean_size": 8.7, "mean_absolute_difference_in_changes_between_members_as_percent_of_their_mean_size": 67.6}, "HSE06 against r²SCAN+rVV10": {"on_each_member's_sign": {"agree": 2, "disagree": 0}, "on_each_pair's_order": {"agree": 1, "disagree": 0}, "mean_difference": 36.1, "mean_absolute_difference_as_percent_of_the_mean_size": 20.6, "mean_absolute_difference_in_changes_between_members_as_percent_of_their_mean_size": 52.4}}}, {"quantity": "the barrier on the lowest free path found, in meV per formula unit", "methods_and_checks": ["DFT, from structures that the learned potential PET-MAD proposed. Each semilocal functional has its own relaxations, and any other method is a single point on those of r²SCAN+rVV10. A film is a bulk cell, strained from its own composition's stress-free polar phase. A barrier is its top over the starting state, so it leaves out the larger climb from any lower structure on the way. On a free path the rows of atoms needn't reverse in step, so its barrier depends on the cell's size. The main method is r²SCAN+rVV10. The other methods have only the saddle that is highest in the main one. Barriers have no measured values. The nearest checks against measurements follow, for r²SCAN+rVV10. The steepest slope of a uniform reversal's energy against its polarisation, on the route where it's least, against the coercive fields along c of (111) HfO2 films with Ce, Y or Zr: 7.7 times as large on 5 values (mark 50%). This missed our marks. Films switch by nuclei and moving walls."], "members": [{"member": "n = 0 (Hf32O64)", "note": "Its rows are in step at its top. Its own record lists a doubt. In PET-MAD the free path passes through a structure 68 meV per formula unit below both polar states. The barrier that is given counts from the start, and the climb out of that structure is larger. On the free path HSE06 has only a point at the r²SCAN+rVV10 top, and is much lower there. Its own top may lie elsewhere on that path and be higher.", "r²SCAN+rVV10": 30.8, "r²SCAN": 17.7, "PBEsol": 26.7, "LDA": 43.5, "HSE06": 16.4}, {"member": "n = 1 (Hf30Al2O63)", "note": "The polar phase isn't kept in r²SCAN. Its rows are in step at its top. Not every route had a reversed state to search towards. Its own record lists a doubt. In PET-MAD the free path passes through a structure 76 meV per formula unit below both polar states. The barrier that is given counts from the start, and the climb out of that structure is larger. The structure found as the free path's top lies no higher than an end of its path in HSE06 (28.7 meV per formula unit), so it's no top there, and isn't given as a barrier.", "r²SCAN+rVV10": 32.9, "PBEsol": 29.3, "LDA": 36.8}, {"member": "n = 2 (Hf28Al4O62)", "note": "No value, for a reason that its own record gives."}], "agreement": {"margin": 2.0, "all methods": {"on_each_member's_sign": {"agree": 2, "disagree": 0}, "on_each_pair's_order": {"agree": 0, "disagree": 1}}, "PBEsol against r²SCAN+rVV10": {"on_each_member's_sign": {"agree": 2, "disagree": 0}, "on_each_pair's_order": {"agree": 1, "disagree": 0}, "mean_difference": -3.85, "mean_absolute_difference_as_percent_of_the_mean_size": 12.1, "mean_absolute_difference_in_changes_between_members_as_percent_of_their_mean_size": 23.8}, "LDA against r²SCAN+rVV10": {"on_each_member's_sign": {"agree": 2, "disagree": 0}, "on_each_pair's_order": {"agree": 0, "disagree": 1}, "mean_difference": 8.3, "mean_absolute_difference_as_percent_of_the_mean_size": 26.1, "mean_absolute_difference_in_changes_between_members_as_percent_of_their_mean_size": 419.0}}}, {"quantity": "the polarisation that reverses by the tetragonal structure, in μC/cm²", "methods_and_checks": ["DFT, from structures that the learned potential PET-MAD proposed. Each semilocal functional has its own relaxations, and any other method is a single point on those of r²SCAN+rVV10. A film is a bulk cell, strained from its own composition's stress-free polar phase. The nearest checks against measurements follow, for r²SCAN+rVV10. The polarisation by the tetragonal route, against spontaneous ones inferred from Y-doped HfO2 films: 12% off on 3 values (mark 20%). This met our marks. That polarisation, against √3 times the remanent one of (111) HfO2 films with Ce, Y or Zr: 2.1 times as large on 5 values (mark 20%); the changes are 46% off; 2 of 2 go the right way. This missed our marks. A remanent value counts only the part of a film that is polar and switches."], "members": [{"member": "n = 0 (Hf32O64)", "r²SCAN+rVV10": 46.4, "r²SCAN": 43.9, "PBEsol": 47.1, "LDA": 50.6}, {"member": "n = 1 (Hf30Al2O63)", "note": "The polar phase isn't kept in r²SCAN.", "r²SCAN+rVV10": 36.0, "PBEsol": 37.1, "LDA": 41.4}, {"member": "n = 2 (Hf28Al4O62)", "note": "No value, as the reversed state relaxed to a structure nearer to the monoclinic phase."}], "agreement": {"margin": 0.3, "all methods": {"on_each_member's_sign": {"agree": 2, "disagree": 0}, "on_each_pair's_order": {"agree": 1, "disagree": 0}}, "PBEsol against r²SCAN+rVV10": {"on_each_member's_sign": {"agree": 2, "disagree": 0}, "on_each_pair's_order": {"agree": 1, "disagree": 0}, "mean_difference": 0.9, "mean_absolute_difference_as_percent_of_the_mean_size": 2.2, "mean_absolute_difference_in_changes_between_members_as_percent_of_their_mean_size": 3.8}, "LDA against r²SCAN+rVV10": {"on_each_member's_sign": {"agree": 2, "disagree": 0}, "on_each_pair's_order": {"agree": 1, "disagree": 0}, "mean_difference": 4.8, "mean_absolute_difference_as_percent_of_the_mean_size": 11.7, "mean_absolute_difference_in_changes_between_members_as_percent_of_their_mean_size": 11.5}}}, {"quantity": "the polarisation that reverses across the cation planes, in μC/cm²", "methods_and_checks": ["DFT, from structures that the learned potential PET-MAD proposed. Each semilocal functional has its own relaxations, and any other method is a single point on those of r²SCAN+rVV10. A film is a bulk cell, strained from its own composition's stress-free polar phase. The nearest checks against measurements follow, for r²SCAN+rVV10. The polarisation by the tetragonal route, against spontaneous ones inferred from Y-doped HfO2 films: 12% off on 3 values (mark 20%). This met our marks. That polarisation, against √3 times the remanent one of (111) HfO2 films with Ce, Y or Zr: 2.1 times as large on 5 values (mark 20%); the changes are 46% off; 2 of 2 go the right way. This missed our marks. A remanent value counts only the part of a film that is polar and switches."], "members": [{"member": "n = 0 (Hf32O64)", "r²SCAN+rVV10": 70.9, "r²SCAN": 72.8, "PBEsol": 70.3, "LDA": 68.8}, {"member": "n = 1 (Hf30Al2O63)", "note": "The polar phase isn't kept in r²SCAN.", "r²SCAN+rVV10": 75.8, "PBEsol": 74.9, "LDA": 72.9}, {"member": "n = 2 (Hf28Al4O62)", "note": "No value, as the reversed state relaxed to a structure nearer to the monoclinic phase."}], "agreement": {"margin": 0.3, "all methods": {"on_each_member's_sign": {"agree": 2, "disagree": 0}, "on_each_pair's_order": {"agree": 1, "disagree": 0}}, "PBEsol against r²SCAN+rVV10": {"on_each_member's_sign": {"agree": 2, "disagree": 0}, "on_each_pair's_order": {"agree": 1, "disagree": 0}, "mean_difference": -0.75, "mean_absolute_difference_as_percent_of_the_mean_size": 1.0, "mean_absolute_difference_in_changes_between_members_as_percent_of_their_mean_size": 6.1}, "LDA against r²SCAN+rVV10": {"on_each_member's_sign": {"agree": 2, "disagree": 0}, "on_each_pair's_order": {"agree": 1, "disagree": 0}, "mean_difference": -2.5, "mean_absolute_difference_as_percent_of_the_mean_size": 3.4, "mean_absolute_difference_in_changes_between_members_as_percent_of_their_mean_size": 16.3}}}]}